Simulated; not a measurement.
{"defect": "a vacancy of O", "place": "1.9 Å from the electrode's outer plane at interface 2", "stack": "orthorhombic Hf₀.₅Zr₀.₅O₂ between W(001) electrodes", "series": ["A vacancy of O (3-fold in the interior), in a stack of orthorhombic Hf₀.₅Zr₀.₅O₂ between W(001) electrodes, by its depth", "A vacancy of O at the interface, for orthorhombic Hf₀.₅Zr₀.₅O₂ between electrodes, by the electrode", "A vacancy of O (4-fold in the interior), in a stack of orthorhombic Hf₀.₅Zr₀.₅O₂ between W(001) electrodes, by its depth"], "model": "The clean cell has 258 atoms and an area of 133 Å², with sides of 11.4 and 11.7 Å. It repeats the electrode and the oxide with no vacuum, so it's a shorted capacitor with two interfaces, whose outer planes of metal are 18.3 Å apart. The electrode is 6 atomic planes of bcc W(001). It's strained by +3.0% and −1.2% in the plane, to fit the oxide, which has r²SCAN's lattice. The oxide has its exact formula, with no further oxygen for the electrode. Its interior is polarised across the layers, from interface 2 towards interface 1, and its planes of Hf and Zr alternate. From interface 1 to 2, its planes of 10 cations have 10, 20, 20, 20, 20, 18 and 12 O atoms before, between and after them. At interface 2 the electrode has drawn O outwards, so that the oxide's outer layers there are rebuilt and have O vacancies of their own. The learned potential PET-MAD annealed its faces from 2200 K, with springs that kept the electrode whole and the layers from mixing. r²SCAN took the lowest of 3 such stacks, tried 14 local disturbances on it (none of the last round lowered it by over 0.06 eV), and relaxed its atoms and period. It is one model, and a real interface has many structures.", "method": "Plane-wave PAW DFT, with waves that fade out about a cutoff of 510 eV and end at 561, a shifted 2×2×1 k-mesh and 0.2 eV of Gaussian smearing, extrapolated to none. The meta-GGA r²SCAN relaxed all the atoms. The screened hybrid HSE06, the meta-GGA LAK and the GGA PBEsol are single points on its structures. Each functional's last run had a search for lower electronic states, and a free spin unless a note says otherwise. A hybrid gives the oxide the widest gap of these, and is the least suited to the metal. The learned potential PET-MAD relaxed 9 starts at this site. r²SCAN relaxed 2 of the resulting forms. Before r²SCAN's lowest form was chosen, another learned potential relaxed 64 distortions of the best so far, and r²SCAN relaxed 1 of the new forms that it gave. The lattice is the clean stack's. Every formation energy includes r²SCAN's step to a 4×4×1 mesh, which is −0.01 eV. The oxide's band edges are its bulk's in the same functional, lined up by the potential at its inner atoms. The cell is neutral, so any charge on the defect comes from the electrodes, whose Fermi level sets it. Every value is for this cell's 7.5 × 10¹³ defects per cm², with no correction to a lone defect. Inside the oxide that density favours smaller charges, lowers a positive defect's levels and raises a negative one's. No value has vibrations or temperature.", "known_errors": "Against 10 measured barriers for electrons, in stacks with stoichiometric interfaces, HSE06 was 1.34 eV off on average (42% of their size), mostly too low. That failed our check, as it did no better between like cases than predicting no change. Against 8 measured barriers for electrons, in stacks with oxidised interfaces, HSE06 was 0.80 eV off on average (25% of their size), mostly too low. That failed our check, as it did no better between like cases than predicting no change. A defect's shift of the barrier had the measured sign in 9 of 9 cases in HSE06, as a median over sites, though 7 of those medians were under 0.1 eV. No formation energy or size of a shift was checked. Where this model's barriers differ from a real gate's, a defect inside the oxide can take another charge there, and its energy differs by about its charge times that. In r²SCAN, doubling the cell's area (at one k-point) lowered the formation energies of charged defects inside the oxide by 0.07 to 0.21 eV in HfO₂ (four cases, averaging 3.5% of their mean size) and by 0.4 to 0.5 eV in SiO₂ (three, 23%). It moved two in amorphous Al₂O₃ by −0.1 and +0.7 eV, the second of which had rebuilt the small cell's glass, and two at an interface by up to 0.06 eV. A harder search, from other random starts, agreed within 0.02 eV in 22 of 23 sampled cases, and lowered one O vacancy in a glass by 1.4 eV (23%). Both used only PET-MAD. Further starts from another learned potential lowered 5 of 50 cases by over 0.1 eV, by a median of 0.4 eV (19%) and up to 4.8, and the method says whether this case had those. No search annealed, so a lower form can still be missed, above all in a glass.", "notes": ["In PBEsol the oxide's inner atoms hold a little charge at the Fermi level, in the tails of the electrode's states or in states of their own."], "conventions": "A formation energy exchanges atoms with O₂ molecules. Edges and peaks count from the Fermi level, and the near atoms' places from the defect, with z rising through the oxide from interface 1 to 2. The barrier runs from the Fermi level to the oxide's conduction edge. The bands' shift fades towards a far electrode because the two are shorted. The barrier's shift follows that of the bands back to the nearer interface, and a positive one raises the electrode's effective work function. A peak is one in the density of Kohn–Sham states on the oxide's atoms near the defect, between −5 and +2.8 eV, and isn't a charge transition level. An orbital of both spins that lay wholly on those atoms would count as two states. The energy of moving this site's O atom elsewhere is the vacancy's formation energy plus that of the O in its new place, in a separate cell with r²SCAN's structure, so the two don't interact. A negative scavenging energy means that the electrode's interior would take it. An O that is added at the interface often takes another's site and pushes that one along it or into the oxide, so its energy depends on this model's structure.", "the_site_in_the_clean_stack_in_r²SCAN": [{"atom": "O258", "bonds_angstrom": ["W 2.01", "Zr 2.05", "Zr 2.13"], "bader_charge": -1.29}], "formation_energy_eV": {"HSE06": 5.43, "LAK": 5.31, "r²SCAN": 5.5, "PBEsol": 5.31}, "scavenging_energies_eV": {"between the electrode's inner atoms": {"HSE06": 5.47, "LAK": 5.31, "r²SCAN": 5.11, "PBEsol": 4.72}}, "moving_its_O_to_the_nearer_interface_eV": {"HSE06": 0.69, "LAK": 0.4, "r²SCAN": 0.51, "PBEsol": 0.47}, "electron_barrier_of_the_clean_interface_eV": {"HSE06": 1.59, "LAK": 1.29, "r²SCAN": 1.24, "PBEsol": 1.04}, "shift_of_that_barrier_eV": {"HSE06": -0.08, "LAK": -0.07, "r²SCAN": -0.07, "PBEsol": -0.08}, "agreement_of_the_functionals": {"formation_energy": "the same sign in all, with a spread of 0.19 eV, or 4% of its mean size", "shift_of_the_barrier": "the same sign in all, with a spread of 0.01 eV, or 13% of its mean size"}, "relaxed_structure": {"r²SCAN": {"bonds_angstrom": {"W1": {"O255": 2.35, "W22": 2.65, "W14": 2.68, "W16": 2.79, "W15": 2.81, "Zr245": 3.02, "W27": 3.13, "W10": 3.14, "W2": 3.19, "W4": 3.41}, "Zr246": {"O256": 2.08, "O235": 2.09, "O255": 2.16, "O236": 2.17, "O233": 2.23, "O225": 2.36}, "Zr245": {"O257": 2.13, "O249": 2.14, "O235": 2.17, "O253": 2.2, "W1": 3.02, "W15": 3.47}}, "distances_across_the_vacancy_angstrom": {"W1–Zr245": {"now": 3.02, "clean": 3.04}, "W1–Zr246": {"now": 3.09, "clean": 3.26}, "Zr246–Zr245": {"now": 3.41, "clean": 4.1}}, "new_bonds_between_host_atoms_angstrom": {"W1–O255": 2.35, "O233–Zr246": 2.23, "O235–Zr246": 2.09, "Zr248–O251": 2.36}, "broken_bonds_angstrom": {"Zr246–O251": 3.97}, "largest_move_of_a_host_atom_angstrom": {"within 5 Å": 1.16, "beyond": 0.32}, "near_atoms_angstrom": {"Zr246": [-0.57, 0.95, -1.06], "O255": [1.09, 1.48, 0.22], "W1": [0.08, 0.11, 1.84], "O235": [0.36, -0.78, -1.78], "Zr245": [0.42, -2.17, -0.11], "O256": [-2.41, 1.25, -0.13], "O236": [0.98, 1.74, -2.35], "O249": [2.54, -1.87, -0.1], "O253": [-1.73, -2.64, -0.19], "O233": [-2.15, 0.09, -2.38], "Zr247": [2.69, 1.95, -1.17], "W13": [1.64, 2.52, 1.91], "W2": [-2.79, 1.5, 1.75], "W10": [2.56, -1.81, 1.92], "W4": [-1.84, -2.7, 1.89], "Hf216": [1.36, -0.17, -3.56], "O226": [3.04, 0.17, -2.34], "O225": [-1.42, 2.77, -2.29], "W16": [-2.2, -0.47, 3.33], "W15": [0.36, -2.24, 3.36], "W22": [2.22, 0.43, 3.39], "W14": [-0.41, 2.25, 3.38], "O257": [0.71, -4.27, 0.07], "W27": [0.0, -0.01, 4.97]}}}, "other_minima_without_the_electronic_search": {"r²SCAN": [{"eV_higher": 0.09}, {"eV_higher": 0.14}]}, "electrons": {"HSE06": {"oxide_edges_nearest_the_defect_in_the_clean_stack_eV": {"valence": -3.98, "conduction": 1.59}, "those_edges_as_the_layer_of_defects_shifts_them_eV": {"valence": -4.07, "conduction": 1.5}, "peaks_that_it_adds_in_that_gap": [{"eV": -1.02, "state": "filled", "states_on_the_near_atoms": 0.7, "mostly_on": ["Zr245", "Zr246", "O255"]}], "bader_electrons_gained_by_the_electrode": 0.57, "bader_charges": {"W1": -0.1, "Zr246": 2.45, "Zr245": 2.11}, "their_changes_from_the_clean_stack": {"W1": -0.31, "Zr246": -0.17, "Zr245": -0.28}, "spin_on_the_near_atoms_muB": 0.0, "shift_of_the_oxide's_bands_eV_by_distance_from_that_interface": {"4 Å": -0.09, "7 Å": -0.05, "9 Å": -0.03, "12 Å": -0.03, "14 Å": -0.01}}, "LAK": {"oxide_edges_nearest_the_defect_in_the_clean_stack_eV": {"valence": -3.28, "conduction": 1.29}, "those_edges_as_the_layer_of_defects_shifts_them_eV": {"valence": -3.37, "conduction": 1.21}, "peaks_that_it_adds_in_that_gap": [{"eV": -0.88, "state": "filled", "states_on_the_near_atoms": 0.8, "mostly_on": ["Zr245", "Zr246"]}], "bader_electrons_gained_by_the_electrode": 0.59, "bader_charges": {"W1": -0.12, "Zr246": 2.44, "Zr245": 2.12}, "their_changes_from_the_clean_stack": {"W1": -0.31, "Zr246": -0.18, "Zr245": -0.27}, "spin_on_the_near_atoms_muB": 0.0, "shift_of_the_oxide's_bands_eV_by_distance_from_that_interface": {"4 Å": -0.08, "7 Å": -0.04, "9 Å": -0.02, "12 Å": -0.03, "14 Å": -0.01}}, "r²SCAN": {"oxide_edges_nearest_the_defect_in_the_clean_stack_eV": {"valence": -3.21, "conduction": 1.24}, "those_edges_as_the_layer_of_defects_shifts_them_eV": {"valence": -3.29, "conduction": 1.16}, "peaks_that_it_adds_in_that_gap": [{"eV": -0.83, "state": "filled", "states_on_the_near_atoms": 0.7, "mostly_on": ["Zr245", "Zr246", "O255"]}], "bader_electrons_gained_by_the_electrode": 0.56, "bader_charges": {"W1": -0.1, "Zr246": 2.41, "Zr245": 2.08}, "their_changes_from_the_clean_stack": {"W1": -0.3, "Zr246": -0.18, "Zr245": -0.27}, "spin_on_the_near_atoms_muB": 0.0, "shift_of_the_oxide's_bands_eV_by_distance_from_that_interface": {"4 Å": -0.08, "7 Å": -0.05, "9 Å": -0.03, "12 Å": -0.03, "14 Å": -0.01}}, "PBEsol": {"oxide_edges_nearest_the_defect_in_the_clean_stack_eV": {"valence": -2.83, "conduction": 1.04}, "those_edges_as_the_layer_of_defects_shifts_them_eV": {"valence": -2.91, "conduction": 0.96}, "peaks_that_it_adds_in_that_gap": [{"eV": -0.8, "state": "filled", "states_on_the_near_atoms": 0.7, "mostly_on": ["Zr245", "Zr246", "O255"]}], "bader_electrons_gained_by_the_electrode": 0.52, "bader_charges": {"W1": -0.07, "Zr246": 2.3, "Zr245": 1.97}, "their_changes_from_the_clean_stack": {"W1": -0.3, "Zr246": -0.17, "Zr245": -0.26}, "spin_on_the_near_atoms_muB": 0.0, "shift_of_the_oxide's_bands_eV_by_distance_from_that_interface": {"4 Å": -0.07, "7 Å": -0.04, "9 Å": -0.03, "12 Å": -0.03, "14 Å": -0.01}}}, "run_times": ["search of the defect's forms with the learned potential PET-MAD, 3 runs (257 to 259 atoms): 472 to 1,121 s each on 16 vCPUs (AMD EPYC).", "relaxation with r²SCAN, 18 runs (257 to 259 atoms): 137 to 1,338 s each on 16 vCPUs (AMD EPYC, Intel Xeon).", "single point with r²SCAN, 8 runs (257 to 259 atoms): 304 to 1,030 s each on 32 vCPUs (AMD EPYC, Intel Xeon).", "relaxations with a learned potential, and not DFT, 3 runs (257 to 259 atoms): 5 to 16 s each on one shared H100.", "single point with HSE06 (258 atoms): 244 s on one H100.", "single point with HSE06, 3 runs (257 to 259 atoms): 203 to 251 s each on one H200.", "single point with LAK, 4 runs (257 to 259 atoms): 1,555 to 2,520 s each on 32 vCPUs (AMD EPYC, Intel Xeon).", "single point with PBEsol, 4 runs (257 to 259 atoms): 549 to 1,032 s each on 32 vCPUs (AMD EPYC, Intel Xeon).", "survey of an interstitial's places with the learned potential PET-MAD, 2 runs (259 atoms): 132 to 220 s each on 16 vCPUs (AMD EPYC)."]}